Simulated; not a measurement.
{"formula": "La2Pt4Zn3In", "space_group": "P-4m2", "property": "Bader charges", "method": {"name": "r²SCAN, with Bader's analysis of the density", "program": "our DFT code", "known_error": "In our tests on over 100 crystals, our DFT code's and VASP's mean charges of an element differed by 0.01 e in the median, and by about 0.3 e at most, in perchlorates, where our DFT code's match a calculation with all the electrons."}, "notes": ["Sites are numbered by element in the order of the structure's list, and are given only where an element's atoms differ by 0.05 e or more.", "A Bader charge is not an oxidation state: in a salt it's usually smaller, and in an alloy it also counts how the atoms share the space.", "Our own script averages the atoms' charges, and gives any maximum of the density on a bond between two like atoms of a non-metal or metalloid to those atoms.", "Electrons between the atoms, as in an electride, count as an atom's unless the density has a maximum there.", "The values leave out spin–orbit coupling."], "values": {"mean_charges_e": {"La": 1.69, "Pt": -1.18, "Zn": 0.29, "In": 0.5}, "charges_of_unlike_sites_e": {"Pt1": -0.89, "Pt2": -0.89, "Pt3": -1.48}, "mean_basin_volumes_Å3": {"La": 21.4, "Pt": 24.4, "Zn": 13.6, "In": 18.7}}, "structure": {"cell": {"a": 4.247, "c": 11.074}, "sites": [["La", "2g", 0, 0.5, 0.2375], ["Pt", "1a", 0, 0, 0], ["Pt", "1b", 0.5, 0.5, 0], ["Pt", "2g", 0, 0.5, 0.6496], ["Zn", "1c", 0.5, 0.5, 0.5], ["Zn", "2g", 0, 0.5, 0.8753], ["In", "1d", 0, 0, 0.5]], "relaxed_in": "r²SCAN", "starting_structure": "a calculated one from the Alexandria database"}, "ground_state": {"method": "r²SCAN", "program": "our DFT code", "energy_above_hull_meV_per_atom": 41, "magnetic_order": "none"}, "run_times": {"this_property": ["Our DFT code, r²SCAN single point with Bader charges (10 atoms, 432 k-points): 45 s on 4 vCPUs (AMD EPYC)."]}}